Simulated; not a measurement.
{"formula": "Cu3Al", "space_group": "I4/mmm", "property": "plasma frequency and Fermi velocity", "method": {"name": "r²SCAN", "program": "The DFT code and BoltzTraP2 26.3.1", "known_error": "In our tests on 28 metals, its plasma frequencies missed the measured ones by 13% in the median and were mostly too high, most of all in the magnets Fe and FeSn, at 1.7 and 2.6 times the measured."}, "notes": ["BoltzTraP2 interpolated the bands from 655 irreducible k-points. The sums over the Fermi surface are at 300 K, without spin–orbit coupling. The plasma frequency is Drude's, unscreened. All electrons are taken to have one mean free path λ, which isn't calculated. Correlations that make electrons heavier are left out."], "values": {"plasma_frequency_eV": 8.47, "rms_fermi_velocity_1e5_m_per_s": 10.4, "resistivity_times_mean_free_path_1e-16_ohm_m2": 7.47, "lowest_plasma_frequency_eV": 8.08, "highest_plasma_frequency_eV": 8.66, "resistivity_times_mean_free_path_along_best_axis_1e-16_ohm_m2": 7.42, "resistivity_times_mean_free_path_along_worst_axis_1e-16_ohm_m2": 7.56}, "structure": {"cell": {"a": 3.613, "c": 7.385}, "sites": [["Cu", "2a", 0, 0, 0], ["Cu", "4d", 0, 0.5, 0.25], ["Al", "2b", 0, 0, 0.5]], "relaxed_in": "r²SCAN", "starting_structure": "a calculated one from the Alexandria database"}, "ground_state": {"method": "r²SCAN", "program": "dft", "energy_above_hull_meV_per_atom": 2, "magnetic_order": "none"}, "notes_on_the_results": {"notes": ["The plasma frequency is 8.66 eV in the ab plane and 8.08 along c, with a root mean square of 8.47. On their own k-mesh, these sums have 0.31 states per eV and atom at the Fermi level.", "The resistivity times λ is 7.42 × 10⁻¹⁶ Ω m² in the ab plane and 7.56 along c, with a harmonic mean of 7.47.", "The remaining notes are on the crystal's structure and ground state.", "The crystal's relaxation began in space group C2/m with 4 atoms in the primitive cell, and ended within 0.03 Å of the higher symmetry of space group I4/mmm."]}, "run_times": {"this_property": ["r²SCAN single point with band energies, 3 runs (4 atoms, 972 k-points): from 8 s (bands at 258 k-points) to 18 s (bands at 320 k-points) on 4 vCPUs (AMD EPYC), summing to 36 s.", "BoltzTraP2, band interpolation and Boltzmann transport, 2 runs (4 atoms, 3 bands): 7 s (258 irreducible k-points) and 7 s (655 irreducible k-points) on 4 vCPUs (Intel Xeon).", "Together these used 3.3 vCPU-minutes."]}}